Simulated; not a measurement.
{"formula": "BaSrPd", "space_group": "C2/m", "property": "relaxed structure and formation energy", "method": {"name": "r²SCAN+rVV10", "program": "dft", "known_error": "On layered crystals in our tests, it missed measured formation enthalpies by 0.08 eV per atom and volumes by 1.9% on average. Its competing phases and elements may have used any of our builds. Put on one zero, their energies agreed within 0.13 meV per atom in nine of ten, but about one magnetic run in fifty ended in another state."}, "notes": ["A learned potential took the relaxation's first steps, and DFT finished it. No distortion of lower symmetry was looked for, except any that an order of spins or orbitals brings, so the crystal may be unstable against one.", "The hull is built from a list of measured and predicted phases of these elements, in the same method. Most of those were relaxed by a learned potential and then loosely by DFT, which in a few left the potential's cell as it was.", "In our tests the cohesive energies of 22 transition metals missed by 0.4 eV per atom on average, and a compound carries its elements' errors in proportion.", "The states at the Fermi level are averaged over about 0.1 eV.", "Our list of phases has no other structure of this formula, so none was compared."], "caution": "Some of these results are doubtful; see the notes after them.", "values": {"formation_energy_eV_per_atom": -0.393, "energy_above_hull_meV_per_atom": 36, "cohesive_energy_eV_per_atom": 3.27, "band_gap_eV": 0.0, "states_at_fermi_level_per_eV_per_atom": 0.39, "unenhanced_sommerfeld_coefficient_mJ_per_K2_per_mol_of_atoms": 0.91, "density_g_per_cm3": 4.38, "volume_Å3_per_atom": 41.88, "magnetic_order": "none", "dimensions_of_bonding": 2, "is_polar": false, "nearest_neighbours_Å": {"Sr–Pd": 3.04, "Ba–Pd": 3.11}, "neighbours": {"Ba": "3 Pd (1 at 3.11 and 2 at 3.12 Å)", "Sr": "3 Pd (2 at 3.04 and 1 at 3.05 Å)", "Pd": "3 Sr (2 at 3.04 and 1 at 3.05 Å) and 3 Ba (1 at 3.11 and 2 at 3.12 Å)"}, "lowest_mixture_of_other_formulas": [{"formula": "Ba2SrPd", "space_group": "Immm", "share_of_atoms": 0.444, "formation_energy_eV_per_atom": -0.337, "structure_is_from": "Alexandria"}, {"formula": "Sr3Pd2", "space_group": "R-3", "share_of_atoms": 0.37, "formation_energy_eV_per_atom": -0.512, "structure_is_by_analogy": true}, {"formula": "Ba3Pd2", "space_group": "R-3", "share_of_atoms": 0.185, "formation_energy_eV_per_atom": -0.483, "structure_is_by_analogy": true}], "energy_above_that_mixture_meV_per_atom": 36}, "structure": {"cell": {"a": 16.576, "b": 4.446, "c": 7.737, "beta": 118.17}, "sites": [["Ba", "4i", 0.1296, 0, 0.2979], ["Sr", "4i", 0.3614, 0, 0.1968], ["Pd", "4i", 0.2507, 0, 0.7509]], "relaxed_in": "r²SCAN+rVV10", "before_relaxation": {"source": "a calculated one from the Alexandria database", "space_group": "C2/m", "cell": {"a": 16.492, "b": 4.541, "c": 7.854, "beta": 117.83}, "sites": [["Ba", "4i", 0.1287, 0, 0.2994], ["Sr", "4i", 0.361, 0, 0.1936], ["Pd", "4i", 0.2499, 0, 0.7527]]}}, "notes_on_the_results": {"notes": ["The strongest bonds, judged by their lengths, form layers, and the shortest contact between those is Ba–Ba at 4.58 Å.", "The formation energy is relative to bcc Ba, fcc Sr (ferromagnetic in r²SCAN+rVV10, unlike the real metal; the moments lower that metal by about 8 meV per Sr atom) and fcc Pd (ferromagnetic in r²SCAN+rVV10, unlike the real metal; the moments lower that metal by about 10 meV per Pd atom).", "No lower state came from starting with parallel spins.", "The Ba–Ba contact of 4.58 Å isn't counted as a bond, but is at most 5% longer than the bonds in Ba metal, so the crystal's bonding may well be three-dimensional after all."]}, "run_times": {"relaxation_and_ground_state": ["The learned potential PET-MAD, first guess at the structure, which DFT may not use (6 atoms): 14 s on 4 vCPUs (Intel Xeon).", "r²SCAN+rVV10 single point, 2 runs (6 atoms): 17 s (135 k-points, light settings) and 54 s (45 k-points, spin-polarised) on 4 vCPUs (Intel Xeon).", "r²SCAN+rVV10 single point, 2 runs (6 atoms, 135 k-points, spin-polarised, light settings): 5 to 14 s each on 16 vCPUs.", "r²SCAN+rVV10 relaxation, 2 runs (6 atoms): 11 s (160 k-points, 6 steps) and 14 s (384 k-points, 5 steps) on 16 vCPUs (AMD EPYC).", "r²SCAN+rVV10 single point with band energies (6 atoms, 200 k-points, bands at 241 k-points): 16 s on 16 vCPUs (Intel Xeon).", "Together these used 22 vCPU-minutes."]}}